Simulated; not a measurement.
{"formula": "Rh2ZnB", "space_group": "R3m", "property": "electric field gradients and quadrupole couplings", "method": {"name": "r²SCAN", "program": "dft", "known_error": "In our tests on 74 crystals, 83 quadrupole couplings of various elements lay typically 10% from the measured ones, and within 25% four times in five, though small ones can be far off."}, "notes": ["The gradients are for atoms at rest. Vzz is the tensor's principal value of largest size. A coupling is the size of eQVzz/h, for the isotope's tabulated quadrupole moment Q (Stone, IAEA, INDC(NDS)-0833, 2021). A site's number counts its element's sites in the structure's order."], "caution": "Some of these results are doubtful; see the notes after them.", "values": {"sites": {"Rh1": {"Vzz_1e21_V_per_m2": 2.99, "asymmetry": 0.0}, "Rh2": {"Vzz_1e21_V_per_m2": 2.61, "asymmetry": 0.0}, "Zn": {"Vzz_1e21_V_per_m2": -5.79, "asymmetry": 0.0, "isotope": "67Zn", "quadrupole_coupling_size_MHz": 17.1, "highest_NQR_line_MHz": 5.13}, "B": {"Vzz_1e21_V_per_m2": -0.17, "asymmetry": 0.0, "Vzz_axis": "along c", "isotope": "11B", "quadrupole_coupling_size_MHz": 0.164, "highest_NQR_line_MHz": 0.082}}}, "structure": {"cell": {"a": 2.953, "c": 19.593}, "sites": [["Rh", "3a", 0, 0, 0], ["Rh", "3a", 0, 0, 0.2071], ["Zn", "3a", 0, 0, 0.4374], ["B", "3a", 0, 0, 0.6034]], "relaxed_in": "r²SCAN", "starting_structure": "a calculated one from the Alexandria database"}, "ground_state": {"method": "r²SCAN", "program": "dft", "energy_above_hull_meV_per_atom": 109, "magnetic_order": "none"}, "notes_on_the_results": {"notes": ["By Löwdin's projections, B's p orbital along the axis of Vzz holds 0.86 electrons, and the two across it 0.78 each on average. These counts move charge from anions to cations, so they compare only between sites with like neighbours, and to about 0.03 electron. In our tests an imbalance of under 0.2 electron followed the gradient poorly.", "At Rh1, Rh2 and Zn, a coarser mesh of k-points may change the gradient by up to a quarter, or by 0.04 × 10²¹ V/m² where it is small.", "The remaining notes are on the crystal's structure and ground state.", "The crystal lies 109 meV per atom above another structure of this formula, one from OQMD in space group Cmcm."]}, "run_times": {"this_property": ["r²SCAN single point with electric field gradients, 2 runs (4 atoms): 17 s (10,584 k-points) and 49 s (25,600 k-points) on 16 vCPUs (Intel Xeon).", "r²SCAN single point (4 atoms, 5,324 k-points): 68 s on 4 vCPUs (Intel Xeon).", "Together these used 22 vCPU-minutes."]}}